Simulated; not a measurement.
{"formula": "C15H24N2O4", "space_group": "P1", "property": "band gap", "method": {"name": "HSE06, without phonons or spin–orbit coupling, but for the values that name the coupling", "program": "dft", "known_error": "In our tests on crystals of molecules or rare-gas atoms, HSE06's gap was 2 to 4.6 eV narrower than our G₀W₀'s and 3.8 narrower than one measured band gap, though 0.3 above one edge of absorption."}, "notes": ["Coordinates of k are in the reciprocal axes of the conventional cell."], "caution": "The crystal's structure or ground state is in some doubt; see the notes after the results.", "structure": {"cell": {"a": 5.097, "b": 5.411, "c": 13.987, "alpha": 86.77, "beta": 81.59, "gamma": 70.17}, "sites": [["C", "1a", 0, 0, 0], ["C", "1a", -0.0895, 0.517, 0.7204], ["C", "1a", -0.0625, 0.6435, 0.6213], ["C", "1a", 0.0676, 0.2953, 0.1187], ["C", "1a", 0.4405, 0.9683, 0.6366], ["C", "1a", 0.5417, 0.3941, 0.9417], ["C", "1a", 0.6327, 0.1486, 0.8987], ["C", "1a", 0.6781, 0.4419, 0.0141], ["C", "1a", 0.6597, 0.7404, 0.579], ["C", "1a", 0.7087, 0.8125, 0.4713], ["C", "1a", 0.7145, 0.0934, 0.4557], ["C", "1a", 0.863, 0.9511, 0.9281], ["C", "1a", 0.9105, 0.2452, 0.0436], ["C", "1a", 0.9305, 0.9824, 0.2429], ["C", "1a", 0.9467, 0.2594, 0.2235], ["H", "1a", 0.0109, 0.8098, 0.6255], ["H", "1a", 0.0701, 0.497, 0.112], ["H", "1a", 0.095, 0.501, 0.5716], ["H", "1a", 0.0821, 0.2697, 0.3572], ["H", "1a", 0.1807, 0.8475, 0.023], ["H", "1a", 0.1363, 0.5034, 0.2771], ["H", "1a", 0.1102, 0.4524, 0.7501], ["H", "1a", 0.2865, 0.1636, 0.1075], ["H", "1a", 0.3439, 0.1835, 0.2651], ["H", "1a", 0.2557, 1.0591, 0.6], ["H", "1a", 0.2878, 0.9023, 0.4458], ["H", "1a", 0.3645, 0.5489, 0.9178], ["H", "1a", 0.3692, 0.9039, 0.708], ["H", "1a", 0.493, 0.5814, 0.4262], ["H", "1a", 0.5249, 0.1123, 0.8425], ["H", "1a", 0.5269, 0.82, 0.3473], ["H", "1a", 0.5306, 0.1209, 0.6464], ["H", "1a", 0.6085, 0.6337, 0.0476], ["H", "1a", 0.5807, 0.5746, 0.5809], ["H", "1a", 0.7381, 0.4058, 0.2411], ["H", "1a", 0.7539, 0.6517, 0.7723], ["H", "1a", 0.8472, 0.3443, 0.7168], ["H", "1a", 0.9342, 0.7589, 0.8953], ["H", "1a", 0.9102, 0.6764, 0.4388], ["O", "1a", 0.1512, 0.8076, 0.2634], ["O", "1a", 0.4978, 0.2655, 0.4317], ["O", "1a", 0.7015, 0.9495, 0.2359], ["O", "1a", 0.9369, 0.1321, 0.4691], ["N", "1a", 0.1386, 0.3071, 0.2852], ["N", "1a", 0.4885, 0.7775, 0.4199]], "relaxed_in": "r²SCAN+rVV10", "starting_structure": "a measured one from the Crystallography Open Database"}, "values": {"band_gap_eV": 5.13, "gap_type": "indirect", "valence_top_at": "zone-boundary point k = (0.5, 0.5, 0)", "conduction_bottom_at": "zone-boundary point k = (0, 0, 0.5)", "least_direct_gap_eV": 5.27, "least_direct_gap_at": "zone-boundary point k = (0.5, 0.5, 0)", "band_gap_with_spin_orbit_eV": 5.13}, "ground_state": {"method": "r²SCAN+rVV10", "program": "dft", "energy_above_hull_meV_per_atom": 94, "band_gap_eV": 4.3, "magnetic_order": "none"}, "notes_on_the_results": {"notes": ["Spin–orbit coupling doesn't change the gap in r²SCAN on this structure, and so is taken not to change HSE06's.", "The remaining notes are on the crystal's structure and ground state.", "The crystal's relaxation moved far from the starting structure.", "Its volume ends 7% smaller than in the measured structure from which it began. The calculation leaves out thermal and zero-point expansion."]}, "run_times": {"this_property": ["HSE06 single point with band energies (45 atoms, 18 k-points, bands at 7 k-points): 19 s on 16 vCPUs (AMD EPYC).", "r²SCAN single point, 2 runs (45 atoms): 7 s (30 k-points) and 19 s (140 k-points) on 16 vCPUs (AMD EPYC).", "r²SCAN single point with band energies, 3 runs (45 atoms, 30 k-points): from 10 s (bands at 45 k-points) to 23 s (bands at 152 k-points) on 16 vCPUs, summing to 52 s.", "r²SCAN+SOC single point with band energies (45 atoms, 30 k-points, with a search for the band edges over many further k-points): 72 s on 16 vCPUs (AMD EPYC).", "Together these used 45 vCPU-minutes.", "Of these, the runs added for a study of the band edges with spin–orbit coupling (methods run: r²SCAN, r²SCAN+SOC) used 40 vCPU-minutes.", "A calculation may also rest on runs that weren't added for it."]}}